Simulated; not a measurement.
{"formula": "SrMnAl11", "space_group": "C2/m", "property": "orbital make-up of the electronic states", "method": {"name": "r²SCAN, with Löwdin's projections of the states", "program": "our DFT code", "known_error": "In our tests on 61 crystals, our DFT code and VASP agreed within 0.05 eV on a centre and 1 point on a share nine times in ten, but another choice of orbitals often changes a share by 10 to 60% of itself, and typically moves a centre by 0.1 eV, or by 0.3 for an early metal's d and 0.7 for a metal's p."}, "notes": ["Our DFT code projects the states on free atoms' orbitals, made orthogonal by Löwdin's method, and our own script averages over energy, so counts and shares are approximate.", "A shell's centre is the mean energy of the middle 80% of its filled states, over all its element's atoms, and its marks are the means around their 10% and 90% points. Its count includes its share of the bonds, so a formally empty shell has one too.", "Energies are from the Fermi level, and states are counted down to −12 eV, or −17 for Al 3p. A shell may have gaps between its marks, so its centre is a mean and needn't be a level. Weight in a distant band can pull a mark far out, and the centre too.", "Densities of states are of both spins, and are converged to about 5%, except beside narrow peaks and in dips. Those at the Fermi level are averaged over about 0.1 eV, so beside a steep edge they take in its tail.", "The rest of the states lies in shells that aren't named, such as most elements' outer s, or in no orbital, as between the atoms. Most metals' empty p shells aren't projected on, so their neighbours' counts and shares take in part of that weight.", "The empty d shell of Sr is projected on for the shares, and not for the counts.", "The d shell of Sr is wide enough to take in part of the neighbours' states, so its weight at the Fermi level can be too high.", "The remaining notes are on the crystal's structure and ground state.", "r²SCAN can give a metal moments that are too large, or that the real one lacks, and can choose the wrong order."], "structure": {"cell": {"a": 5.235, "b": 12.893, "c": 7.193, "beta": 110.56}, "sites": [["Sr", "2a", 0, 0, 0], ["Mn", "2d", 0, 0.5, 0.5], ["Al", "2c", 0, 0, 0.5], ["Al", "4e", 0.25, 0.25, 0], ["Al", "8j", 0.1108, 0.3873, 0.2361], ["Al", "8j", 0.1884, 0.1746, 0.3606]], "relaxed_in": "r²SCAN", "starting_structure": "a calculated one from the Alexandria database"}, "values": {"filled_shells": {"Mn 3d": {"electrons_per_atom": 5.9, "centre_eV": -2.52, "lower_mark_eV": -4.2, "upper_mark_eV": -0.7}, "Al 3p": {"electrons_per_atom": 2.2, "centre_eV": -4.05, "lower_mark_eV": -8.4, "upper_mark_eV": -0.9}}, "states_at_the_fermi_level_per_eV_per_atom": 0.39, "mean_states_per_eV_per_atom_in_ranges_from_the_fermi_level": {"−1.5 to 0 eV": 0.39, "−0.3 to 0 eV": 0.39, "0 to 0.3 eV": 0.39, "0 to 1.5 eV": 0.45}, "shares_at_the_fermi_level_percent": {"Al 3p": 50, "Mn 3d": 17, "Sr 4d": 7, "the rest": 27}, "states_at_the_fermi_level_per_eV_per_atom_of_its_element": {"Sr 4d": 0.34, "Mn 3d": 0.83, "Al 3p": 0.23}}, "ground_state": {"method": "r²SCAN", "program": "our DFT code", "energy_above_hull_meV_per_atom": 41, "magnetic_order": "antiferromagnetic"}, "notes_on_the_results": {"notes": ["Within 1.5 eV of the Fermi level the density of states, per eV and atom and averaged over about 0.1 eV, is highest (0.51) at the upper end of that range. Within 1.5 eV of the Fermi level it is lowest (0.37) at −0.40 eV."]}, "run_times": {"this_property": ["Our DFT code, r²SCAN single point with density of states, 2 runs (26 atoms, 126 k-points, 700-point k-mesh for the density of states, spin-polarised): 68 to 79 s each on 16 vCPUs (AMD EPYC).", "Of these, the runs added for the analysis of the shells (methods run: r²SCAN) used 21 vCPU-minutes.", "Of these, the runs added for the analysis of the Fermi level (methods run: r²SCAN) used 18 vCPU-minutes.", "A calculation may also rest on runs that weren't added for it."]}}